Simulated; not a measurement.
{"formula": "AgZn3InS5", "space_group": "P1", "property": "point defect", "of": {"defect": "Al on Zn's site", "site": ["Zn", "1a", 0.4951, 0.9396, 0.7926]}, "method": {"name": "r²SCAN supercell at one k-point, searched from several starting structures in PBEsol, corrected for its size, and set against HSE06's band edges", "program": "VASP 6.6.1, with our DFT code for the band edges and the permittivity, and pydefect 0.10.1 for the correction", "known_error": "Twenty donors' levels were 0.15 eV from measured ones on average, but the seven deeper than 0.1 eV were 0.4 off and the worst 1.4; formation energies were 0.5 eV off for Schottky and Frenkel pairs, nearly all in halides, and a like calculation of neutral oxygen vacancies was 0.8 eV off."}, "notes": ["The remaining notes are on the crystal's structure and ground state.", "r²SCAN puts Cu's and Ag's filled d levels too high, so such a compound's gap is typically 0.6 to 1.1 eV too narrow, and can close."], "caution": "Some of these results are doubtful; see the notes after them.", "structure": {"cell": {"a": 6.433, "b": 6.788, "c": 10.397, "alpha": 70.84, "beta": 89.95, "gamma": 89.91}, "sites": [["Ag", "1a", 0, 0, 0], ["Ag", "1a", 0.498, 0.5224, 0.6046], ["Zn", "1a", 0.0013, 0.1942, 0.5921], ["Zn", "1a", 0.4951, 0.9396, 0.7926], ["Zn", "1a", 0.4966, 0.3366, 0.0077], ["Zn", "1a", 0.496, 0.1272, 0.4069], ["Zn", "1a", 0.9893, 0.3921, 0.2111], ["Zn", "1a", 0.9945, 0.8012, 0.4052], ["In", "1a", 0.4966, 0.7371, 0.1987], ["In", "1a", 0.9962, 0.603, 0.803], ["S", "1a", 0.3585, 0.8151, 0.3969], ["S", "1a", 0.3602, 0.1768, 0.5982], ["S", "1a", 0.3605, 0.3867, 0.2072], ["S", "1a", 0.3802, 0.6019, 0.8181], ["S", "1a", 0.3932, 0.0177, 0.9891], ["S", "1a", 0.8579, 0.9498, 0.785], ["S", "1a", 0.8591, 0.3456, 0.0143], ["S", "1a", 0.8622, 0.1266, 0.4004], ["S", "1a", 0.8807, 0.7168, 0.2165], ["S", "1a", 0.8926, 0.5239, 0.596]], "relaxed_in": "r²SCAN", "starting_structure": "a calculated one from the Materials Project"}, "values": {"host_band_gap_eV": 2.41, "stable_charges": [1, 0], "further_charges_may_be_stable": true, "transition_levels": [{"charges": "+1/0", "above_valence_band_eV": null, "below_conduction_band_eV": null}], "formation_energy_with_fermi_level_at_valence_band_top_eV": {"+1": -1.17, "0": null, "-1": 3.94}, "formation_energy_with_fermi_level_in_mid_gap_eV": 0.03, "growth_for_these_energies": {"favours_the_defect": "most", "chemical_potentials_from_elements_at_0_K_eV": {"Al": -2.27, "Zn": -1.28}, "in_equilibrium_with": ["the phases into which the crystal would decompose, in its place", "elemental Ag", "solid ZnS from the Materials Project", "solid AgInS₂ from the Materials Project", "solid AgAlS₂ from the Materials Project", "solid AgIn₅S₈ from the Materials Project"]}, "unpaired_electrons": {"+1": 0, "0": 1}}, "ground_state": {"method": "r²SCAN", "program": "our DFT code", "energy_above_hull_meV_per_atom": 15, "magnetic_order": "none"}, "notes_on_the_results": {"notes": ["Charges from +1 to −1 were calculated, in a supercell of 80 atoms whose images lie 12.2 Å apart. There, at one mean-value k-point, away from Γ, VASP relaxed twelve defect structures with PBEsol, and then, with r²SCAN, the best at each charge that the defect held. A relaxation stops, often at its first step in the second functional, once it is predicted to gain under 4 meV more in the first or 8 meV in the second, and that gain is counted. One that runs out of steps may have up to 50 meV left. The size correction (after Kumagai and Oba) uses a static permittivity of 8.7 to 9.1 by axis. Of three sites it is on the one that is lowest at a charge of +1, by 0.02 and 0.18 eV in PBEsol. Its other charges were started only there, and on another site its levels may differ. Of the six sites that Zn has, only three were calculated.", "Aligned by the mean electrostatic potential, HSE06's valence-band top lies 0.48 eV below r²SCAN's, and its conduction-band bottom 0.19 eV above r²SCAN's, whose gap is 1.74 eV with the supercell's settings. Unless it is said below, a deep level stays put while those edges move, so its depth changes by that edge's shift.", "It isn't known whether the defect can turn negative.", "At a charge of +1, it has 4 S at 2.24 to 2.29 Å, where Zn had 4 S at 2.30 to 2.36 Å. At a charge of 0 the defect has the localised electron. 39% of its orbital is on one In, with 46% in all on four S nearby. The In's 4 bonds to S, of 2.44 to 2.53 Å, lengthen by between 0.13 and 0.19 Å.", "At a charge of −1 it or the atoms near it can rearrange, but the best such structure that was found misses being stable by 0.37 eV where it comes nearest: it has 4 S at 2.20 to 2.32 Å, where Zn had 4 S at 2.30 to 2.36 Å, and one S atom has moved 0.9 Å towards the defect's site.", "These energies put the crystal 15 meV per atom above its competing phases of other formulas, which is within the functional's error, so it is taken as level with them, which narrows the chemical potentials' range or fixes them.", "At a charge of −1 the extra electrons spread widely from each of the search's usual starting structures that settled in PBEsol, whose conduction band lies too low. So three distorted starting structures were relaxed again at a k-point where that band lies 0.40 eV higher. The lowest structure that kept those electrons localised was relaxed in r²SCAN at the usual k-point, and kept them there too.", "These further numbers aren't settled. The distortion that traps the electron costs 0.66 eV, so that its light would peak at 1.69 eV.", "At a charge of 0 the electron is loosely trapped. In our tests such ones came out up to 1.1 eV deeper than in HSE06, so that charge's energy and levels aren't settled.", "These numbers aren't settled, and are only for information. With the Fermi level at the valence-band top, the formation energy came out at 1.17 eV at a charge of 0. A localised carrier's energy is from an orbital of the distorted cell without it, and moves with its band edge from r²SCAN to HSE06. Counted from the valence-band top, the runs put the level (+1/0) at 2.34 eV.", "With the Fermi level less than 1.17 eV above the valence-band top its energy is below zero, so it would form until it had pushed the Fermi level back.", "Only the nearest neighbours are listed, so longer bonds may be left out. HSE06 often makes so wide a gap too narrow, by a few tenths of an eV or, in the widest, by over 2 eV, so levels may lie further from one edge or both than is given, and one just inside the true gap may be missed. The edges' error also passes into the formation energies of charged states, and of those with a shallow or localised carrier."]}, "run_times": {"this_property": ["Our DFT code, r²SCAN single point (20 atoms, 24 k-points): 15 s on 4 vCPUs (AMD EPYC).", "Our DFT code, HSE06 single point (20 atoms, 24 k-points): 79 s on 32 vCPUs (AMD EPYC).", "Our DFT code, r²SCAN single point with band energies (20 atoms, 54 k-points, bands at 4 k-points): 31 s on 4 vCPUs (AMD EPYC).", "Our DFT code, r²SCAN DFPT Γ-point phonons, permittivity and Born charges with their ground state (20 atoms, 36 k-points, further k-points of its own for the field's response): 11 s on one H100 GPU.", "pydefect, finite-size charge corrections, 18 runs: 2 to 3 s each on 4 vCPUs (AMD EPYC), summing to 38 s.", "Its runs, timed or not, include those on the perfect crystal, and any on an element, but not those behind its hull of competing phases."]}}